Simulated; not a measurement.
{"formula": "Rb2Ag2PuSe4", "space_group": "C2/m", "property": "band gap", "method": {"name": "HSE06, without phonons or spin–orbit coupling", "program": "dft", "known_error": "We have no test on such magnets, and in our tests on four magnetic dioxides of actinides HSE06 missed the measured gap by 0.3 eV on average."}, "notes": ["Whether the gap is direct is judged in the zone of the magnetic cell, which is twice as large as the crystal's primitive cell and folds its bands.", "Spin–orbit coupling, which is left out, splits a partly filled f shell, and may change this gap markedly.", "The remaining notes are on the crystal's structure and ground state.", "A partly filled 5f shell has several states in r²SCAN, and a calculation can end in one that is up to 0.1 eV per atom above the lowest, with another gap and another ranking of the magnetic orders.", "r²SCAN puts the filled 5f levels of plutonium too high and the empty ones too low, so the real gap may be much wider than r²SCAN's.", "r²SCAN+rVV10 can choose the wrong magnetic order, or give one to a crystal that really has none."], "caution": "The crystal's structure or ground state is in some doubt; see the notes after the results.", "structure": {"cell": {"a": 15.429, "b": 4.254, "c": 8.068, "beta": 109.7}, "sites": [["Rb", "4i", 0.1341, 0, 0.5703], ["Ag", "4i", 0.3182, 0, 0.0178], ["Pu", "2a", 0, 0, 0], ["Se", "4i", 0.1922, 0, 0.1922], ["Se", "4i", 0.4891, 0, 0.2332]], "relaxed_in": "r²SCAN+rVV10", "starting_structure": "a calculated one from the Alexandria database"}, "values": {"band_gap_eV": 0.74, "gap_type": "indirect", "least_direct_gap_eV": 0.91, "band_gap_with_spin_orbit_eV": null}, "ground_state": {"method": "r²SCAN+rVV10", "program": "dft", "energy_above_hull_meV_per_atom": 0, "band_gap_eV": 0.27, "band_gap_with_spin_orbit_eV": 0.29, "magnetic_order": "antiferromagnetic"}, "notes_on_the_results": {"notes": ["HSE06 with spin–orbit coupling isn't set up here for magnets. The change that the coupling makes in r²SCAN+rVV10 would leave a gap of 0.76 eV, but what it does to this partly filled shell there needn't hold in HSE06.", "The remaining notes are on the crystal's structure and ground state.", "The ground state's moments on plutonium are the spins alone, without the orbital moments that spin–orbit coupling brings. The real moments on plutonium, and their order, may be quite different, or they may vanish.", "The ground state's band edges weren't searched for again with spin–orbit coupling, so its gap with that may be too wide."]}, "run_times": {"this_property": ["HSE06 single point with band energies, 3 runs (18 atoms, 25 k-points, bands at 5 k-points, spin-polarised): 8.7 to 15 min each on 32 vCPUs, summing to 38 min.", "PBEsol+U single point, 2 runs (18 atoms, 12 k-points, spin-polarised): 55 to 56 s each on 4 vCPUs (Intel Xeon).", "PBEsol+U search for the lowest filling of the orbitals (18 atoms, 12 k-points, spin-polarised, light settings): 12 min on 4 vCPUs (Intel Xeon).", "Together these used 21 vCPU-hours."]}}